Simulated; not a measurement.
{"defect": "a dangling bond on Si, backed by three O", "passivant": "O", "place": "4.3 Å into the amorphous SiO₂ from interface 2, strained Si₀.₇₅Ge₀.₂₅(110) under SiO₂", "stack": "SiO₂ on strained Si₀.₇₅Ge₀.₂₅(110)", "series": ["one dangling bond's passivants (at H127, a dangling bond on Si, backed by three O) in a stack of SiO₂ on strained Si₀.₇₅Ge₀.₂₅(110), by the passivant", "O on the dangling bonds in a stack of SiO₂ on strained Si₀.₇₅Ge₀.₂₅(110)", "O, at the dangling bond that H127 leaves in a stack of SiO₂ on Si(110), and in stacks of the same bonding, by the channel's share of Ge"], "model": "The clean cell has 231 atoms and is 10.9 × 11.5 Å in the plane. It repeats 19 Å of Si₀.₇₅Ge₀.₂₅ and 12 Å of amorphous SiO₂, with no vacuum. In the plane the Si₀.₇₅Ge₀.₂₅ has r²SCAN's lattice constant of Si (a = 5.444 Å). The alloy has its share of Ge in each plane, at random, but its atoms that bond to the film's anions are all Si, and so are those that bear H. Its band edges are those of a 16-atom cell, which in r²SCAN lay within 0.06 eV (about 10% of the gap) of the mean of six random 64-atom ones. The film is one small, fully bonded network of about 2.3 g/cm³, which stands in for the glass. The channel's atoms with one, two and three bonds to O number 10, 1 and 0 at interface 1, and 10, 0 and 0 at interface 2. The cell has the bonds of a model of SiO₂ on Si(110). That is one of 48 networks that were annealed by switching bonds under a model of springs, with six H atoms on chosen sorts of site. The learned potential PET-MAD relaxed the lowest, and r²SCAN chose among eight for a low energy, a clean gap, a small field in the channel and a usual density. The cell was aged until 47 anneals and pushes with PET-MAD proposed nothing that r²SCAN put 0.01 eV lower. r²SCAN then relaxed its atoms and its period. A real interface has many local structures, and this is only one.", "method": "Plane-wave PAW DFT in our DFT code, with waves that fade out about a cutoff of 510 eV and end at 561, the one k-point (¼, ¼, ¼) and 0.01 eV of Gaussian smearing. The meta-GGA r²SCAN and the screened hybrid HSE06 each relaxed all the atoms, at a fixed lattice. The learned potential PET-MAD, which knows no charge, relaxed 22 starts of the bare defect and 40 with the passivant, and proposed their forms. Rough neutral single points, and then the relaxed states' orbitals, suggested which charges could be stable with the Fermi level between about -1.6 and 2.5 eV on HSE06's scale below. No charge past ±4 was tried, nor past ±2 in a cell that differs from the clean one only by an O atom or an added H. r²SCAN relaxed the likeliest forms, and any that were built by rule, with the charge +1, 0 or −1 when bare and +1, 0 or −1 with the passivant. In each charge that the passivated one held, it also relaxed any new form among the lowest two that another learned potential found from those forms and 32 or more distortions. For the passivated defect that search had two rounds, whose starts and forms are counted together, repeats included. The second had more and other distortions, and handed up to twice as many forms to r²SCAN. HSE06 relaxed the lowest of them, and further starts. Each charge's lowest state was then solved again with a free spin and a search for lower electronic states. A charge counts only if it stays at the defect, and its periodic images are removed by this study's own solution of Komsa and Pasquarello's model for layered dielectrics. The single points are only of the charges that HSE06 holds. So small a cell can't show a shallow level. A layer's band edges are calculated apart, in the same functional on a k-mesh, and lined up by the potential at its inner atoms. They are the bulk material's, and lack a thin layer's confinement, though a monolayer's are those of the lone sheet. A crystal's have r²SCAN's shift from spin–orbit coupling, which nothing else has, and a glass's lie in the tails of its bands. No energy has vibrations or temperature.", "known_errors": "Against 10 measured activation energies of H₂'s reaction with dangling bonds and of the H's loss, with zero-point terms, HSE06 was 0.35 eV off on average (16% of their size). That missed our marks, but beat predicting no change between like cases. The others' mean misses were: HISS 0.36 eV (17%), r²SCAN 0.39 eV (18%). At the Si and Ge of a channel, its barriers counted from H₂ in the gas were on average 0.33 eV too low (21%), and its energies to free an H atom 0.48 eV too high (18%). Some of the measured barriers count from H₂ dissolved in the oxide, which could move that first error by 0.1 eV (6%) either way. Those are all in Si, SiGe, SiC or SiO₂, and no other material's, passivant's or step's energy was checked. r²SCAN's anharmonic X–H stretches were on average 2.6% from 12 measured ones, some of them on free surfaces. That failed our check, as it did no better between like cases than predicting no change. Against 10 measured levels of dangling bonds at Si and SiC under SiO₂, HSE06 was 0.58 eV off on average (28% of the gap). That failed our check, as it did no better between like cases than predicting no change. On Si its +1/0 levels were on average 0.31 eV too low (28%), and its 0/−1 levels 0.13 eV too high (12%). On SiC those of a C adatom over a second-layer C, which may not be the measured centre, were 2.01 eV too high (62%). Against 46 measured levels of main-group defects in bulk crystals, placed in the middle of such stacks' channels, HSE06 gave a value for 43, and was 0.13 eV off on average (7% of the gap). That missed our marks, but beat predicting no change between like cases. Against 24 measured levels of transition metals placed likewise, HSE06 was 0.18 eV off on average (13% of the gap). That passed our check. Against 9 measured levels in insulators, which are less surely assigned, HSE06 gave a value for 7, and was 0.54 eV off on average (8% of the insulator's calculated gap), mostly too low. That missed our marks, but beat predicting no change between like cases. Against 36 measured valence offsets at insulators, HSE06 was 0.73 eV off on average (36% of their size), mostly too low. That missed our marks, but beat predicting no change between like cases. HSE06's isotropic hyperfine couplings were a median of 22% from 9 measured ones. That missed our marks, but beat predicting no change between like cases. A 4×4 k-mesh moved r²SCAN's formation energies of seven defects by up to 0.03 eV (about 1%) in a stack on Si that is 12 Å wide, and a Si vacancy's by 0.18 eV (about 5%) in one of 11 Å. The search for forms had one round unless the method says two, and it can miss a lower one, above all in a glass. After one round, a harder search put some charge over 0.1 eV lower in r²SCAN in 18 of 70 random defects, by 0.55 eV on average (19% of those formation energies) and up to 1.3. After two, a third round did so in 8 of 50 others, by 0.47 eV on average (23% of those formation energies) and up to 1.0. A state with fewer than two unpaired electrons had our DFT code's light search for lower electronic states, and its standard one lowered none of 180 such states. In 139 defects, VASP's r²SCAN levels on the same structures differed by 0.02 eV on average (0.8% of the first layer's HSE06 gap). In 73 cases drawn at random, a wider search from another seed found a passivated form over 0.1 eV lower in r²SCAN for 21, by up to 3.44 eV (74% of its binding energy). In 69 cases, VASP's r²SCAN binding energy on the same structures differed by 0.03 eV on average (0.5%).", "notes": ["The stack was built round an H atom at this site, so a larger passivant may have less room than one that was there as the insulator grew.", "In each charge the search preferred forms in which the passivant stays as a cap on that atom. One with other bonds can be lower.", "At a level outside the gap of Si₀.₇₅Ge₀.₂₅, one of the two charges would in time give its carrier to those bands. It stays at the defect here, since this thin cell's gap is wider or its own atoms hold it.", "Bare: In r²SCAN the search found a lower electronic state for charge −1, whose energy is given without a relaxation of its own.", "Bare: The defect may have further levels in its own layer's wider gap, since a charge whose orbital lies in the bands of Si₀.₇₅Ge₀.₂₅ can't be kept on it here.", "With the passivant: The defect may have further levels in its own layer's wider gap, since a charge whose orbital lies in the bands of Si₀.₇₅Ge₀.₂₅ can't be kept on it here.", "Bare: In a separate study of the same states, a cell of twice the area moved HSE06's level +1/0 by -0.12 eV (13% of the gap). So the levels aren't converged to better than that."], "conventions": "Edges, levels and orbitals count from each functional's own valence edge of Si₀.₇₅Ge₀.₂₅, where that layer comes nearest to the bare defect. A built-in field makes that edge vary with depth, which moves any energy that changes the charge. A binding energy is what it takes to remove the passivant, and a reaction energy is negative where passivation gives energy off. An energy at an edge or at mid-gap has the Fermi level there in Si₀.₇₅Ge₀.₂₅, and each defect in its lowest held charge. Atoms keep their numbers in the clean stack, added ones follow those, and z runs across the layers. Each near atom is at its periodic image nearest the defect, so a bond may cross the cell's edge. An IAO charge is an atom's charge in our DFT code's intrinsic atomic orbitals.", "band_edges_eV": {"HSE06": {"Si₀.₇₅Ge₀.₂₅": {"valence": 0.0, "conduction": 0.9}, "amorphous SiO₂": {"valence": -3.86, "conduction": 3.61}}, "HISS": {"Si₀.₇₅Ge₀.₂₅": {"valence": 0.0, "conduction": 1.16}, "amorphous SiO₂": {"valence": -4.38, "conduction": 4.16}}, "TASK": {"Si₀.₇₅Ge₀.₂₅": {"valence": 0.0, "conduction": 0.82}, "amorphous SiO₂": {"valence": -3.62, "conduction": 4.88}}, "r²SCAN": {"Si₀.₇₅Ge₀.₂₅": {"valence": 0.0, "conduction": 0.55}, "amorphous SiO₂": {"valence": -3.26, "conduction": 3.1}}, "G₀W₀ from HSE06, in the bulk crystal, on HSE06's scale, with no like correction to the defect's levels": {"known_error": "G₀W₀'s edges aren't shown to be better than the hybrids'. It has no vertex terms or vibrations, its gap of Si is 1.41 eV, or 26% over the 1.12 measured at room temperature, and a start from r²SCAN made seven crystals' gaps 6 to 15% narrower.", "Si₀.₇₅Ge₀.₂₅": {"valence": -0.55, "conduction": 0.61}}}, "binding_energy_eV": {"against a free O atom": {"with both in charge 0": {"HSE06": 4.97, "HISS": 5.04}, "with both in charge −1": {"HSE06": 6.97, "HISS": 7.15, "r²SCAN": 7.11}, "at the valence edge": {"HSE06": 4.66, "HISS": 4.27, "r²SCAN": 5.47}, "at mid-gap": {"HSE06": 5.56, "HISS": 5.42, "r²SCAN": 6.02}, "at the conduction edge": {"HSE06": 6.13, "HISS": 6.21, "r²SCAN": 6.31}}}, "reaction_energy_at_mid-gap_eV": {"exchanging atoms with O₂ molecules": {"HSE06": -2.84, "HISS": -2.89, "r²SCAN": -3.19}, "from H₂O, giving off H₂": {"r²SCAN": -0.71}}, "effect on the gap of Si₀.₇₅Ge₀.₂₅": {"bare, it has a deep level in the gap; with the passivant, it has the charge −1 across the gap, as a fixed charge or an ionised acceptor": ["HSE06", "HISS", "r²SCAN"], "bare, it is neutral across the gap; with the passivant, it has the charge −1 across the gap, as a fixed charge or an ionised acceptor": ["TASK"]}, "lowest_held_charges_as_the_Fermi_level_rises_through_that_gap": {"bare": {"HSE06": ["+1", "0"], "HISS": ["+1", "0"], "TASK": ["0"], "r²SCAN": ["+1", "0"]}, "passivated": {"HSE06": ["−1"], "HISS": ["−1"], "TASK": ["−1"], "r²SCAN": ["−1"]}}, "charge_transition_levels_eV": {"bare": {"0/−1": {"HSE06": 1.73, "HISS": 2.1, "TASK": 1.83, "r²SCAN": 1.35}}, "passivated": {"0/−1": {"HSE06": -0.27, "HISS": -0.01, "TASK": -0.64}}}, "agreement_of_the_functionals": {"spread_of_the_binding_energy_at_mid-gap": "0.60 eV, or 11% of HSE06's binding energy", "all_give_the_reaction_with_the_elements_one_sign": true}, "bare_at_mid-gap_in_HSE06": [{"charge": "+1", "net_spin_moment_mu_B": 0, "atoms": [{"atom": "Si126", "bonds_angstrom": {"O208": 1.567, "O204": 1.585, "O172": 1.593, "O168": 1.815}, "bond_angles_degrees": [101.8, 105.2, 109.5, 112.2, 113.9, 114.4], "iao_charge": 1.84, "iao_charge_in_the_clean_stack": 1.58}], "new_bonds_angstrom": {"Si126–O168": 1.81}, "largest_move_of_a_host_atom_angstrom": {"within 5 Å": 1.83, "beyond": 0.72}, "included_correction_for_periodic_images_eV": 0.11}], "passivated_in_HSE06": [{"charge": "0", "net_spin_moment_mu_B": 1, "atoms": [{"atom": "O232", "bonds_angstrom": {"Si126": 1.652}, "iao_charge": -0.48}, {"atom": "Si126", "bonds_angstrom": {"O208": 1.589, "O172": 1.601, "O204": 1.619, "O232": 1.652}, "bond_angles_degrees": [106.4, 108.0, 108.4, 110.4, 110.9, 112.7], "iao_charge": 1.84, "iao_charge_in_the_clean_stack": 1.58}], "new_bonds_angstrom": {"Si126–O232": 1.65}, "largest_move_of_a_host_atom_angstrom": {"within 5 Å": 0.07, "beyond": 0.06}, "hirshfeld_spins": {"O232": 0.87}, "hyperfine_couplings_MHz": [{"atom": "O232", "isotope": "O-17", "isotropic": -36.4, "principal_values": [-312.8, 100.9, 102.8]}, {"atom": "Si126", "isotope": "Si-29", "isotropic": 40.7, "principal_values": [39.0, 40.5, 42.5]}, {"atom": "O172", "isotope": "O-17", "isotropic": -7.5, "principal_values": [-18.3, -2.1, -2.0]}, {"atom": "O164", "isotope": "O-17", "isotropic": -9.4, "principal_values": [-13.8, -7.3, -7.2]}], "localised_orbitals": [{"eV": -0.13, "spin": "down", "filling": 0.0, "share_on_the_near_atoms": 0.99, "largest_shares": {"O232": 0.83}}], "included_correction_for_periodic_images_eV": 0.0}, {"charge": "−1", "net_spin_moment_mu_B": 0, "atoms": [{"atom": "O232", "bonds_angstrom": {"Si126": 1.528}, "iao_charge": -1.04}, {"atom": "Si126", "bonds_angstrom": {"O232": 1.528, "O208": 1.64, "O172": 1.66, "O204": 1.685}, "bond_angles_degrees": [97.7, 101.0, 103.7, 115.2, 118.0, 118.4], "iao_charge": 1.72, "iao_charge_in_the_clean_stack": 1.58}], "new_bonds_angstrom": {"Si126–O232": 1.53}, "largest_move_of_a_host_atom_angstrom": {"within 5 Å": 0.24, "beyond": 0.1}, "localised_orbitals": [{"eV": -1.89, "spin": "both", "filling": 1.0, "share_on_the_near_atoms": 0.82, "largest_shares": {"O232": 0.6}}, {"eV": -0.32, "spin": "both", "filling": 1.0, "share_on_the_near_atoms": 0.99, "largest_shares": {"O232": 0.83}}, {"eV": -0.29, "spin": "both", "filling": 1.0, "share_on_the_near_atoms": 0.99, "largest_shares": {"O232": 0.82}}], "included_correction_for_periodic_images_eV": 0.16, "near_atoms_angstrom": {"Si126": [-0.05, -0.57, 0.26], "O232": [-0.32, 0.78, -0.41], "O172": [0.72, -0.58, 1.73], "O204": [0.84, -1.66, -0.67], "O208": [-1.34, -1.49, 0.68], "Si139": [0.49, -1.91, -2.2], "O194": [0.25, -0.56, -3.0], "O164": [1.4, 2.76, 1.03], "Si143": [2.13, -0.72, 2.39], "Si147": [-2.64, -2.35, 0.65], "O212": [3.13, 0.47, 1.91], "O210": [-0.89, -2.77, -2.39], "Si132": [0.91, 0.74, -3.62], "O190": [2.26, 1.16, -2.88], "O218": [-0.81, 2.83, 2.51], "O206": [-1.45, 3.29, -1.62], "O180": [-0.18, 1.92, -3.63], "Si145": [0.72, 3.3, 2.37], "O199": [2.89, -2.12, 2.06]}}], "higher_forms_with_the_passivant": {"charge −1": {"r²SCAN": [{"eV_higher": 0.23, "net_spin_moment_mu_B": 0, "new_bonds_angstrom": {"Si126–O232": 1.59, "Si139–O232": 1.86}}]}}, "charges_tried_and_not_held_with_the_passivant": {"HSE06": {"+1": "a hole lay in the stack's own filled states, wholly or in part"}, "r²SCAN": {"+1": "a hole lay in the stack's own filled states, wholly or in part", "0": "a hole lay in the stack's own filled states, wholly or in part"}}, "run_times": ["r²SCAN relaxation in our DFT code, 9 runs (230 to 231 atoms): 51 to 594 s each on 16 vCPUs (AMD EPYC, Intel Xeon).", "search of the defect's forms with the learned potential PET-MAD, 3 runs (230 to 231 atoms): 103 to 583 s each on 16 vCPUs (AMD EPYC, Intel Xeon).", "r²SCAN single point with a search for lower states in our DFT code, 4 runs (230 to 231 atoms): 155 to 1,405 s each on 16 vCPUs (AMD EPYC, Intel Xeon).", "r²SCAN rough single points on the proposed forms in our DFT code, 5 runs (230 to 231 atoms): 26 to 123 s each on 16 vCPUs (AMD EPYC, AMD EPYC 9755, Intel Xeon).", "HSE06 relaxation in our DFT code (231 atoms): 279 s on 16 vCPUs (AMD EPYC).", "HSE06 single point with a search for lower states in our DFT code, 4 runs (230 to 231 atoms): 31 to 43 s each on one H200.", "HSE06 relaxation in our DFT code, 3 runs (230 atoms): 14 to 30 s each on one H200.", "HISS single point with a search for lower states in our DFT code, 4 runs (230 to 231 atoms): 48 to 75 s each on one H200.", "TASK single point with a search for lower states in our DFT code, 4 runs (230 to 231 atoms): 124 to 415 s each on 16 vCPUs (AMD EPYC, Intel Xeon).", "r²SCAN relaxation in our DFT code, 6 runs (231 atoms): 14 to 33 s each on one H100.", "relaxations with a learned potential, and not DFT, 2 runs (231 atoms): 7 to 9 s each on one shared H100.", "r²SCAN single point with a search for lower states in our DFT code (231 atoms): 11 s on one H100.", "HSE06 relaxation in our DFT code, 3 runs (231 atoms): 17 to 81 s each on one H100.", "HSE06 single point with a search for lower states in our DFT code, 2 runs (231 atoms): 34 to 70 s each on one H100.", "HISS single point with a search for lower states in our DFT code, 2 runs (231 atoms): 48 to 78 s each on one H100.", "TASK single point with a search for lower states in our DFT code, 2 runs (231 atoms): 12 to 28 s each on one H100."]}